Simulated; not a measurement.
{"formula": "UNiB4", "space_group": "I4/mmm", "property": "magnetic ground state among collinear orders", "method": {"name": "r²SCAN", "program": "dft", "known_error": "On compounds of Ce, Yb and the actinides in our tests, it told rightly whether a magnet has a net moment or is an antiferromagnet in 29 of 41, and gave moments to 30 of 43 that have no magnetic order."}, "notes": ["The moments are spins alone, and a site's is that within a sphere whose radius is about 0.4 of its atom's shortest bond.", "A label such as U1 counts that element's sites, in the structure's order.", "The values with spin–orbit coupling rest on a further run, with no atom moved and the spins started along c. All the others leave it out.", "A partly filled 5f shell has several states in r²SCAN, and a calculation can end in one that is up to 0.1 eV per atom above the lowest, with another gap and another ranking of the magnetic orders. In our tests, r²SCAN's volumes for metals with moments on uranium ran from 4% too small to 7% too large.", "The moments on uranium are the spins alone, without the orbital moment, which opposes the spin and is usually as large or larger. The real moments on uranium, and their order, may be quite different, and in many such metals they vanish.", "DFT can miss strong correlation in the 5f bands of uranium, so the real states at the Fermi level may be quite different.", "r²SCAN can give a metal moments that are too large, or that the real one lacks, and can choose the wrong order."], "caution": "Some of these results are doubtful; see the notes after them.", "structure": {"cell": {"a": 7.499, "c": 8.511}, "sites": [["U", "4d", 0, 0.5, 0.25], ["U", "4e", 0, 0, 0.3021], ["Ni", "8i", 0.2254, 0, 0], ["B", "16l", 0.2244, 0.3887, 0], ["B", "16m", 0.2307, 0.2307, 0.1539]], "relaxed_in": "r²SCAN", "starting_structure": "a calculated one from the Materials Project"}, "values": {"magnetic_order": "antiferromagnetic", "kind_of_order_is_decided_in_this_method": true, "net_moment_μB_per_formula_unit": 0.0, "site_moments_μB": {"U1": [1.75, -1.75], "U2": [1.66, -1.66], "Ni": [0.19, -0.19, 0.09, -0.09]}, "with_spin_orbit": {"sizes_of_spin_moments_μB": {"U": 1.47, "Ni": {"from": 0.08, "to": 0.19}}}, "without_it_on_the_same_k_points": {"sizes_of_spin_moments_μB": {"U": 1.7, "Ni": 0.14}}, "list_of_orders": [{"order": "the ground state's order (spins opposed in none of the U2–U2 pairs at 3.37 Å, half of the U1–U2 pairs at 3.78 Å and all of the U1–U1 pairs at 5.30 Å)", "energy_meV_per_magnetic_atom": -21}, {"order": "spins opposed in all of the U2–U2 pairs at 3.37 Å, none of the U1–U2 pairs at 3.78 Å and none of the U1–U1 pairs at 5.30 Å", "energy_meV_per_magnetic_atom": -17.8}, {"order": "spins opposed in all of the U2–U2 pairs at 3.37 Å, 1/4 of the U1–U2 pairs at 3.78 Å and half of the U1–U1 pairs at 5.30 Å", "energy_meV_per_magnetic_atom": -16.3}, {"order": "parallel spins", "energy_meV_per_magnetic_atom": 0}]}, "ground_state": {"method": "r²SCAN", "program": "dft", "energy_above_hull_meV_per_atom": 0}, "notes_on_the_results": {"notes": ["By their coarse meshes of k-points, the list's energies can be several meV off.", "Learned potentials relaxed some other structures of this formula and put them higher, and DFT didn't calculate them, so one may still be lower.", "Spins are parallel out to 3.37 Å, and opposed in half of the U1–U2 pairs at 3.78 Å and in none of the U1–U1 pairs at 4.26 Å. The spins form alternating (100) layers, 3.7 Å apart.", "This is the lowest state found from 18 collinear starts. The list's distances and energies, per U, are from rougher runs with fewer k-points, on the structure to which parallel spins first relaxed. With the two compared states relaxed and with the full k-points, this state lies 4.5 meV per U below parallel spins. The list leaves out further states, from −11.7 up.", "Parallel spins gain 17.6 meV per U by a distortion that changes the crystal's symmetry, to which an opposed order led, and the comparison allows for that. Much of that gain may come from another filling of the f orbitals, and not from the atoms' moves.", "In its magnetic order, a distortion shifts atoms by up to 0.01 Å, which is averaged out in the structure that is given."]}}